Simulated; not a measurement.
{"material": "amorphous SiO₂/largely crystalline HfO₂ with an oxide layer of 75% Ho and 25% Ge", "family": "dipole layers between amorphous silica and largely crystalline hafnia", "design": {"dopant": "Ho", "codopant": "Ge", "share": 25}, "added_cations_1e14_per_cm2": {"Ge": 1.81, "Ho": 5.44}, "method": "Learned potentials made this structure. NEP89 quenched the two films, and PET-MAD relaxed them, and then, with every mass set to 25 u, melted the middle of the stack at 5000 K, held it at 3200 K for 4.5 ps, cooled it to 1400 K in 9 ps and then to 100 K, and relaxed it. r²SCAN in our DFT code at 500 eV (PAW, Γ point, dipole correction) then relaxed it for up to 12 steps, towards 0.12 eV/Å. Atoms tagged 0 stayed where the potentials put them, and those tagged 2 moved as one body. The undoped stacks' and crystalline oxides' values were calculated beforehand in our DFT code, with the same PAW files. A threshold shift is the vacuum step of a blank, which is the same stack with a layer of HfO₂, less this stack's. The learned potential is poor for open 4f shells, so it melted Y in place of Ho, and only the DFT relaxation tells the two apart. There Ho is trivalent, with its 4f electrons held in the core, so their levels are left out of the gap.", "check_against_measurements": "This method missed its check: for six elements, differences between mean shifts were 0.32 V off, where 0.25 was allowed and predicting no change gives 0.44. That supports a large change's direction, and not its size. The other quantities are unchecked. No measured shift was compared for Ge. No measured shift was compared for Ho.", "limits": "There is no silicon channel, gate metal or fixed charge, and the layer was put at the interface by hand. The potentials have no explicit long-range electrostatics. PET-MAD's energies favour large dipoles more than r²SCAN's do, so it probably exaggerates differences between layers. The slab's free faces can set its gap. The melt's height is fixed by an assumed volume for each oxide, which the added thickness mostly repeats.", "note": "This is one small glass. Its step scatters from glass to glass by 0.6 to 1.2 V, depending on the layer, so only the mean of many is a prediction. A state's shares are as our DFT code divides it among the atoms, and another division would give other shares.", "caution": "Some of these results are doubtful; see the notes after them.", "zero_of_the_shifts": "The blank only adds HfO₂ to HfO₂, which should shift nothing, yet its vacuum step lies 0.26 ± 0.05 V from that of the stack with no layer, for an unknown cause. So the zero of these shifts is unsure by about that much, and those from the blank were mostly more negative than the measured ones.", "threshold_shift_of_all_cells_V": {"mean": -0.332, "standard_error": 0.077, "cells": 127, "mean_from_the_stack_with_no_layer": -0.067}, "r2SCAN": {"vacuum_step_hafnia_less_silica_eV": -0.553, "slab_gap_eV": 4.359, "highest_filled_state_shares": {"O": 0.94, "Si": 0.01, "Hf": 0.02, "Ho": 0.02, "Ge": 0.01}, "lowest_empty_state_shares": {"O": 0.42, "Si": 0.0, "Hf": 0.56, "Ho": 0.01, "Ge": 0.01}, "threshold_shift_V": -0.997, "largest_force_left_eV_per_angstrom": 0.177, "dopants": {"Ge": {"effective_coordination_number": 3.96, "oxygen_bond_angstrom": 1.766, "share_of_its_oxygens_on_Si": 0.0, "share_of_its_oxygens_on_Hf": 0.57}, "Ho": {"effective_coordination_number": 5.36, "oxygen_bond_angstrom": 2.276, "share_of_its_oxygens_on_Si": 0.52, "share_of_its_oxygens_on_Hf": 0.44}}, "Si_O_Si_bridges": 43, "oxygens_on_one_Si": 10, "O_O_bonds": 0}, "structure_from_the_learned_potentials": {"cell_angstrom": [10.5, 10.5, 29.0], "elements": "O O Si O O O O O O O Si O O O Si Si O O Si Si O O Si Si O O Si O Si Si O Si Si Si Si Si O Si Si O Si O Si O O O O O Si O O O O O O Si O O O O O O O Si O O Si O O O O O Hf O O Hf O O O O O Hf Hf Hf O Hf O O O O Hf O O O Hf O O Hf Hf O O O O O O O Hf O O O Hf Hf Hf O O O O O O O O Hf O O O Hf Hf Hf O Hf O Hf O O Hf O O O O Hf Hf Hf O O O Ho Ge O O O O O Ho O Ge O O O Ho Ho Ho O O O Ho", "tags": "010111010010110100001001011111000111000000000101000011110111110111111000211212212211112222212211112211211212211121122121221121121222211211221221111111111111111111111", "positions_angstrom": [[8.918, 8.432, 8.266], [3.664, 10.384, 12.317], [9.775, 1.052, 7.032], [7.825, 10.082, 9.999], [9.811, 8.574, 10.826], [5.63, 0.677, 10.961], [4.837, 8.443, 7.864], [0.719, 9.592, 12.966], [6.283, 1.078, 8.48], [0.777, 1.049, 6.445], [6.781, 7.728, 11.927], [5.702, 6.305, 5.435], [1.082, 10.316, 10.439], [4.96, 6.575, 9.862], [7.134, 6.383, 6.308], [0.712, 9.091, 11.434], [3.78, 4.45, 5.18], [2.109, 9.531, 5.32], [1.842, 8.138, 6.161], [5.511, 2.351, 7.834], [7.666, 7.931, 13.269], [2.535, 3.349, 7.134], [4.111, 5.93, 5.831], [7.879, 3.745, 10.217], [6.579, 3.515, 7.611], [1.656, 7.749, 11.5], [0.546, 1.23, 9.864], [4.178, 4.934, 11.723], [1.436, 6.582, 12.71], [8.579, 8.671, 9.818], [4.159, 5.885, 7.455], [8.142, 3.76, 7.333], [2.794, 3.078, 8.703], [7.657, 1.034, 13.987], [2.761, 4.147, 11.484], [9.565, 2.719, 12.338], [8.94, 2.442, 6.732], [2.239, 0.499, 6.018], [9.228, 8.556, 6.675], [8.087, 7.658, 5.906], [5.133, 6.892, 8.298], [8.111, 5.044, 6.308], [3.501, 2.99, 5.869], [4.367, 2.756, 8.903], [4.866, 2.257, 6.36], [0.005, 2.181, 11.102], [2.849, 6.98, 5.512], [6.432, 4.424, 10.287], [3.508, 9.333, 8.193], [3.264, 0.193, 7.299], [6.653, 6.576, 7.85], [2.259, 8.384, 7.73], [7.56, 7.605, 10.498], [1.566, 5.096, 12.072], [3.031, 2.757, 12.221], [4.599, 9.911, 11.124], [0.204, 7.961, 6.218], [2.496, 4.186, 9.849], [7.692, 2.161, 10.325], [6.357, 6.154, 12.164], [5.456, 8.631, 11.685], [8.656, 1.432, 12.746], [8.663, 4.085, 8.844], [6.883, 0.849, 9.945], [3.757, 9.664, 9.76], [8.71, 4.036, 11.618], [5.44, 5.492, 10.968], [1.819, 1.864, 9.125], [6.341, 0.123, 13.706], [9.102, 10.183, 6.423], [2.8, 1.732, 5.087], [9.939, 0.973, 8.652], [10.284, 8.024, 23.486], [8.518, 10.299, 20.256], [6.906, 2.467, 14.359], [6.784, 2.776, 23.489], [8.474, 2.337, 16.713], [1.537, 4.069, 23.86], [3.284, 1.3, 22.099], [3.53, 6.403, 16.821], [10.282, 9.275, 21.903], [3.284, 2.774, 23.487], [5.258, 1.339, 18.763], [10.286, 9.004, 19.745], [9.927, 5.131, 17.839], [8.284, 6.33, 17.367], [8.534, 1.63, 23.913], [3.284, 6.551, 22.101], [6.785, 6.55, 22.1], [8.532, 9.319, 23.861], [8.534, 5.438, 22.388], [8.496, 4.994, 20.25], [10.285, 6.553, 22.097], [1.533, 1.628, 23.911], [2.636, 0.211, 16.526], [7.14, 2.224, 19.304], [6.823, 10.295, 18.183], [10.381, 4.343, 19.714], [3.284, 8.024, 23.488], [5.034, 1.628, 23.912], [4.812, 2.899, 19.858], [5.026, 8.031, 19.633], [10.284, 1.302, 22.1], [5.586, 1.988, 16.939], [1.677, 3.024, 19.872], [5.035, 6.878, 23.913], [6.801, 8.966, 19.722], [6.783, 9.274, 21.904], [10.283, 4.025, 21.906], [9.882, 2.457, 19.064], [8.486, 1.105, 18.304], [6.684, 3.442, 16.175], [6.785, 8.023, 23.488], [1.399, 0.008, 20.322], [3.574, 0.658, 14.927], [5.03, 4.069, 23.861], [8.531, 4.07, 23.863], [3.362, 3.99, 17.859], [6.784, 1.301, 22.101], [10.21, 10.375, 18.268], [8.536, 6.878, 23.913], [5.034, 0.188, 22.388], [3.179, 0.696, 18.541], [8.781, 7.648, 15.913], [3.284, 4.024, 21.903], [1.171, 1.415, 18.919], [6.62, 4.127, 19.795], [1.533, 0.189, 22.385], [1.573, 9.327, 15.633], [5.034, 5.439, 22.388], [5.033, 9.318, 23.861], [8.533, 0.19, 22.388], [6.784, 4.023, 21.905], [1.582, 8.205, 19.392], [3.357, 9.14, 19.649], [1.532, 9.319, 23.859], [1.531, 5.436, 20.248], [6.915, 4.789, 17.864], [3.284, 9.273, 21.904], [10.284, 2.774, 23.489], [3.283, 4.336, 19.767], [1.533, 5.439, 22.388], [1.533, 6.878, 23.913], [5.116, 10.449, 20.268], [1.265, 1.663, 16.865], [3.019, 8.994, 13.882], [3.399, 4.713, 16.263], [4.904, 4.241, 15.451], [4.787, 8.411, 15.121], [5.044, 5.34, 20.274], [1.84, 4.365, 15.603], [8.262, 4.97, 15.576], [6.931, 8.893, 15.196], [8.547, 7.829, 19.047], [4.624, 7.717, 16.753], [3.795, 9.094, 17.526], [8.544, 0.008, 14.949], [10.426, 6.771, 13.384], [10.41, 3.551, 16.025], [10.177, 8.884, 14.714], [4.565, 1.706, 13.379], [9.965, 3.515, 13.697], [6.369, 7.528, 17.051], [2.525, 6.944, 13.804], [8.653, 5.579, 13.541]]}, "structure_after_r2SCAN": {"cell_angstrom": [10.5, 10.5, 29.0], "elements": "O O Si O O O O O O O Si O O O Si Si O O Si Si O O Si Si O O Si O Si Si O Si Si Si Si Si O Si Si O Si O Si O O O O O Si O O O O O O Si O O O O O O O Si O O Si O O O O O Hf O O Hf O O O O O Hf Hf Hf O Hf O O O O Hf O O O Hf O O Hf Hf O O O O O O O Hf O O O Hf Hf Hf O O O O O O O O Hf O O O Hf Hf Hf O Hf O Hf O O Hf O O O O Hf Hf Hf O O O Ho Ge O O O O O Ho O Ge O O O Ho Ho Ho O O O Ho", "tags": "010111010010110100001001011111000111000000000101000011110111110111111000211212212211112222212211112211211212211121122121221121121222211211221221111111111111111111111", "positions_angstrom": [[8.918, 8.432, 8.266], [3.513, 10.486, 12.28], [9.775, 1.052, 7.032], [7.97, 10.198, 10.002], [9.8, 8.388, 10.712], [5.64, 0.601, 10.933], [4.837, 8.443, 7.864], [0.386, 9.734, 12.81], [6.283, 1.078, 8.48], [0.777, 1.049, 6.445], [6.666, 7.882, 11.919], [5.702, 6.305, 5.435], [1.009, 10.273, 10.338], [4.896, 6.634, 9.858], [7.134, 6.383, 6.308], [0.591, 9.102, 11.367], [3.78, 4.45, 5.18], [2.109, 9.531, 5.32], [1.842, 8.138, 6.161], [5.511, 2.351, 7.834], [7.62, 8.179, 13.168], [2.535, 3.349, 7.134], [4.111, 5.93, 5.831], [7.778, 3.792, 10.157], [6.579, 3.515, 7.611], [1.647, 7.871, 11.652], [0.522, 1.235, 9.858], [4.122, 4.999, 11.719], [1.309, 6.577, 12.748], [8.532, 8.703, 9.794], [4.159, 5.885, 7.455], [8.142, 3.76, 7.333], [2.794, 3.078, 8.703], [7.358, 1.183, 13.849], [2.697, 4.221, 11.449], [9.402, 2.715, 12.247], [8.94, 2.442, 6.732], [2.239, 0.499, 6.018], [9.228, 8.556, 6.675], [8.087, 7.658, 5.906], [5.133, 6.892, 8.298], [8.111, 5.044, 6.308], [3.501, 2.99, 5.869], [4.367, 2.756, 8.903], [4.866, 2.257, 6.36], [-0.089, 2.158, 11.082], [2.849, 6.98, 5.512], [6.366, 4.529, 10.241], [3.508, 9.333, 8.193], [3.264, 0.193, 7.299], [6.653, 6.576, 7.85], [2.259, 8.384, 7.73], [7.372, 7.783, 10.44], [1.471, 5.17, 11.97], [2.898, 2.837, 12.2], [4.49, 9.975, 11.149], [0.204, 7.961, 6.218], [2.496, 4.231, 9.803], [7.571, 2.227, 10.297], [6.336, 6.259, 12.136], [5.256, 8.647, 11.748], [8.444, 1.456, 12.638], [8.663, 4.085, 8.844], [6.876, 0.847, 9.946], [3.703, 9.68, 9.753], [8.629, 4.081, 11.524], [5.38, 5.569, 10.973], [1.812, 1.885, 9.16], [5.994, 0.294, 13.751], [9.102, 10.183, 6.423], [2.8, 1.732, 5.087], [9.939, 0.973, 8.652], [9.746, 8.243, 22.978], [7.948, 10.529, 19.713], [6.616, 2.683, 13.947], [6.246, 2.996, 22.98], [8.009, 2.557, 16.299], [0.999, 4.289, 23.352], [2.746, 1.52, 21.591], [3.372, 6.22, 16.785], [9.744, 9.495, 21.394], [2.746, 2.994, 22.978], [4.609, 1.621, 18.204], [9.723, 9.182, 19.287], [9.5, 5.288, 17.426], [7.843, 6.473, 17.15], [7.996, 1.85, 23.404], [2.746, 6.771, 21.592], [6.247, 6.77, 21.592], [7.994, 9.539, 23.352], [7.996, 5.658, 21.88], [7.956, 5.202, 19.715], [9.747, 6.773, 21.588], [0.995, 1.848, 23.402], [1.912, 0.154, 16.204], [6.552, 2.377, 18.756], [6.364, 10.384, 17.504], [9.88, 4.502, 19.275], [2.746, 8.244, 22.979], [4.496, 1.848, 23.404], [4.286, 3.056, 19.49], [4.404, 8.215, 19.365], [9.746, 1.522, 21.592], [5.204, 2.094, 16.369], [1.165, 3.232, 19.368], [4.497, 7.098, 23.404], [6.175, 9.113, 19.163], [6.245, 9.494, 21.396], [9.745, 4.245, 21.398], [9.35, 2.636, 18.6], [7.948, 1.236, 17.838], [6.327, 3.647, 15.76], [6.247, 8.243, 22.979], [0.876, 0.199, 19.85], [3.094, 0.558, 14.803], [4.492, 4.289, 23.353], [7.993, 4.29, 23.354], [3.041, 3.747, 17.394], [6.246, 1.521, 21.592], [9.71, 10.549, 17.793], [7.998, 7.098, 23.404], [4.496, 0.408, 21.879], [2.61, 0.789, 18.089], [8.264, 7.882, 15.826], [2.746, 4.244, 21.394], [0.626, 1.606, 18.476], [6.087, 4.263, 19.33], [0.995, 0.408, 21.877], [1.035, 9.197, 15.294], [4.496, 5.658, 21.88], [4.495, 9.538, 23.352], [7.995, 0.409, 21.879], [6.246, 4.243, 21.396], [1.007, 8.38, 18.95], [2.763, 9.323, 19.233], [0.994, 9.539, 23.35], [1.034, 5.622, 19.735], [6.382, 4.966, 17.416], [2.746, 9.493, 21.395], [9.746, 2.994, 22.98], [2.786, 4.533, 19.234], [0.995, 5.659, 21.88], [0.995, 7.098, 23.404], [4.671, 10.671, 19.658], [0.713, 1.805, 16.427], [2.729, 8.994, 13.711], [3.018, 4.695, 15.884], [4.398, 4.148, 14.909], [4.541, 8.355, 14.944], [4.523, 5.513, 19.75], [1.403, 4.549, 15.334], [7.821, 5.178, 15.227], [6.517, 9.257, 15.417], [8.087, 7.978, 18.73], [4.181, 7.73, 16.562], [3.185, 9.082, 17.148], [8.222, 0.19, 14.866], [10.246, 6.79, 13.265], [10.032, 3.652, 15.786], [9.616, 8.909, 14.359], [4.264, 1.878, 13.595], [9.742, 3.549, 13.589], [5.874, 7.776, 17.18], [2.385, 6.882, 13.865], [8.442, 5.624, 13.274]]}, "notes_on_the_results": {"known_limit": "Where our DFT code holds a lanthanide's 4f shell in the core, it uses pslibrary's PAW files with an added f projector. That projector was set by agreement with VASP, so a repeat in VASP isn't wholly independent. "}, "run_times": ["melt and quench of 2 cells with the learned potential PET-MAD, 64 runs (165 atoms): 2,125 to 6,753 s each on 4 vCPUs (AMD EPYC, Intel Xeon).", "r²SCAN relaxation in our DFT code, 128 runs (165 atoms): 125 to 867 s each on 16 vCPUs (AMD EPYC, Intel Xeon).", "HSE06 single point in our DFT code, 4 runs (165 atoms): 452 to 1,089 s each on 16 vCPUs (AMD EPYC, Intel Xeon)."]}